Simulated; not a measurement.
{"formula": "SiC", "crystal": "4H-SiC", "space_group": "P6_3mc", "property": "how much a point defect lowers the lattice thermal conductivity", "of": {"defect": "In on Si's site", "site": "2b (0.3333, 0.6667, 0.25)", "charge": -1, "unpaired_electrons": 0, "guest's_distance_from_that_site_in_r²SCAN_Å": 0.01, "masses_amu": {"In": 114.8, "Si": 28.1}, "1e20_per_cm3_as_percent_of_the_atoms": 0.1}, "series": ["Defects on Si's site in 4H-SiC, at a charge of −1, as scatterers of heat", "In on Si's site in 4H-SiC, at each charge, as a scatterer of heat", "In on Si's site in different crystals, at a charge of −1, as a scatterer of heat"], "method": {"programs": "VASP 6.6.1 for the forces, phono3py 4.13 for three-phonon scattering and the Boltzmann equation, FourPhonon 1.3 for four-phonon scattering, and our own scripts for the sum over the three lowest branches, isotope scattering (by Tamura's formula), relaxations, force constants and T-matrix", "steps": ["The defect's spin and starting structure were taken from a separate search of ours in VASP, among several structures.", "It was relaxed in r²SCAN in supercells of 72 and 256 sites, and from r²SCAN's structure in HSE06 and in PBEsol in 72, each at that method's own lattice constants, in a uniform background charge. Since one k-point can distort a defect in the small supercell, r²SCAN relaxed it there with 3 symmetric ones, and the force that one alone then leaves was taken out of the other two methods' relaxations. Its distances and stretching constants are given for the large supercell in r²SCAN, and for the small one in the other two.", "In each of those, force constants were calculated for the guest and its first neighbours, and for any far-moved or spin-bearing atoms and their neighbours, by moves of ±0.02 Å, with symmetry used for equivalent atoms. In r²SCAN's small supercell that was done for the nearest 17 atoms, out to about the second neighbours, and every method takes the outer ones' part from there. HSE06 and PBEsol take the change from the small supercell to the large one from r²SCAN. Further out, to about 8 Å, the change in the force constants comes from the defect's strain and the pure crystal's third-order constants.", "Each phonon's rate of scattering is the T-matrix's, which holds to all orders for one defect in an endless crystal (after Mingo and others, 2010). It's averaged over the defect's orientations, multiplied by the concentration, and added to the phonon's other rates. A rate that is given for a frequency is a weighted mean over the phonons within about 12% of it, each scaled to it as the fourth power (or within about 20% and as the square, for the pure crystal's). So near a sharp resonance it can be far from the rate at that very frequency. Mass and bonds interfere, so their separate parts don't add up to the whole. A resonance here is a frequency at which one scattering channel's phase shift rises through an odd multiple of π/2, where that channel scatters as strongly as it can. It may be sharp or very broad, and is counted only if the shift goes on by at least 0.1π before it falls back. The shifts are found with the crystal's spectrum smoothed over about 0.2% of its highest frequency, so a resonance that needs a sharper feature of that spectrum, such as a flat band's edge, isn't counted. In 200 tests on coarser grids of frequencies and wavevectors, 96% gave the same result within 3%. In the others the lowest resonance moved by up to 60%, or was found on only one grid.", "The pure crystal was relaxed in each method, at 0 K and with no thermal expansion. HSE06's was relaxed in r²SCAN with the hybrid's change in the forces and stress added, as found in a supercell of 72 atoms.", "Its harmonic force constants come from moving each atom by ±0.02 Å, in r²SCAN in a supercell of 256 atoms. HSE06's and PBEsol's are those, plus the method's own difference from r²SCAN in 72 atoms. Each supercell has one k-point, away from Γ, and a cutoff of 420 eV. The dipoles' long-range part has VASP's Born charges in PBEsol, and the electronic permittivity in r²SCAN from our DFT code. It's multiplied by 1.02 in HSE06 and 0.92 in PBEsol, as fitted to their distant force constants.", "Its third- and fourth-order constants were fitted to the forces in small, randomly shaken supercells, in r²SCAN and in PBEsol. HSE06 has no fit of its own. It takes r²SCAN's, with the third order multiplied by 1.03, the ratio of the two methods' cubic forces in one shaken supercell.", "The conductivity is the lattice's alone, with three-phonon, four-phonon and natural isotope scattering, and is a mean over directions unless one is named. Relaxation times were summed over a mesh of 3,703 wavevectors, except in the three lowest branches, which our own script summed over 6,000 distinct ones that crowd towards Γ. There the three- and four-phonon rates are interpolated, with the three-phonon ones near Γ calculated on meshes two and four times as fine. For longer waves than were calculated, both are taken to fall as the square of the frequency. What the full solution of the Boltzmann equation adds to the relaxation times' result was taken from a mesh of 1,125 wavevectors, and the tunnelling between branches was added."], "known_error": "This method missed our pass mark against measurements at 300 K. For 11 impurities that give few free carriers, r²SCAN's added thermal resistivity is typically off by a factor of 1.6, either way, where the mark was 1.5. The worst three are off by 2.5 to 3, and the conductivity itself typically by 22%. Of 21 pairs of their samples that differ clearly, 15 are in the right order. A twelfth impurity gave no result. It's much worse for dopants that give free carriers. For five in Si, 3C-SiC and GaN, the measured added resistivity is typically four times r²SCAN's, and can be far more, probably because the carriers' own scattering is left out. So these values aren't those of a crystal with that many free carriers. The change in the force constants is cut off beyond the nearest atoms, in every method alike. Against r²SCAN's own forces for a frozen sound wave, on ten dopants, that put the bonds' part of the scattering off by about 10% in the middle of the acoustic band, and by a typical factor of 1.5 (2.7 at worst) at the lowest frequencies tested, either way. Against published calculations of 12 defects, r²SCAN's added resistivity is within 40% for nine. For three shallow dopants it's about two to four times smaller than theirs, which we haven't explained."}, "results": {"r²SCAN": {"mean_conductivity_at_300_K_without_free_carriers_W_per_m_K": {"pure": 412, "1e17 per cm³": 407, "1e18 per cm³": 378, "1e19 per cm³": 295, "1e20 per cm³": 156, "1e21 per cm³": 49.8}, "defects_per_cm3_that_lower_it_by": {"a tenth": 1.4e+18, "half": 4.6e+19}, "with_1e20_defects_per_cm3": {"fall_at_300_K_percent": 62, "added_thermal_resistivity_at_300_K_m_K_per_kW": 4.0, "conductivity_at_300_K_with_part_of_the_scattering_W_per_m_K": {"the change of mass alone": 161, "the change of the bonds alone": 302}, "other_conductivities_W_per_m_K": {"across c, at 300 K": {"pure": 438, "with_defects": 161}, "along c, at 300 K": {"pure": 360, "with_defects": 145}, "at 200 K": {"pure": 898, "with_defects": 233}, "at 400 K": {"pure": 260, "with_defects": 120}, "at 600 K": {"pure": 150, "with_defects": 84.3}, "with boundaries that limit free paths to 20 nm, at 300 K": {"pure": 32.1, "with_defects": 25.8}, "with boundaries that limit free paths to 100 nm, at 300 K": {"pure": 93.8, "with_defects": 55.0}, "with boundaries that limit free paths to 1000 nm, at 300 K": {"pure": 233, "with_defects": 88.1}}, "below_which_half_of_the_heat_is_carried_by_relaxation_times_at_300_K": {"frequency_THz": {"pure": 5.1}, "free_path_nm": {"pure": 700}}, "mean_scattering_rates_of_phonons_at_300_K_per_ns": {"2 THz": {"by_the_defects": 1.2, "by_their_mass_alone": 0.87, "by_their_bonds_alone": 0.034, "in_the_pure_crystal": 1.9}, "3 THz": {"by_the_defects": 13, "by_their_mass_alone": 6.6, "by_their_bonds_alone": 0.19, "in_the_pure_crystal": 6.6}, "4 THz": {"by_the_defects": 280, "by_their_mass_alone": 45, "by_their_bonds_alone": 0.78, "in_the_pure_crystal": 6.6}, "6 THz": {"by_the_defects": 120, "by_their_mass_alone": 350, "by_their_bonds_alone": 11, "in_the_pure_crystal": 22}, "8 THz": {"by_the_defects": 66, "by_their_mass_alone": 81, "by_their_bonds_alone": 90, "in_the_pure_crystal": 30}, "12 THz": {"by_the_defects": 74, "by_their_mass_alone": 64, "by_their_bonds_alone": 41, "in_the_pure_crystal": 100}}}, "lowest_resonance": {"frequency_THz": 4.5}, "the_guest's_neighbours": [{"to": "4 C", "distance_Å": 2.12, "stretching_constant_eV_per_Å2": 10.7}], "Si's_neighbours_in_the_pure_crystal": [{"to": "4 C", "distance_Å": 1.89, "stretching_constant_eV_per_Å2": 10.0}], "principal_stiffnesses_against_moving_that_atom_alone_eV_per_Å2": {"In": [20.5, 21.1, 21.1], "Si in the pure crystal": [25.7, 26.5, 26.5]}}, "HSE06": {"mean_conductivity_at_300_K_without_free_carriers_W_per_m_K": {"pure": 454, "1e17 per cm³": 447, "1e18 per cm³": 412, "1e19 per cm³": 316, "1e20 per cm³": 163, "1e21 per cm³": 51.6}, "defects_per_cm3_that_lower_it_by": {"a tenth": 1.1e+18, "half": 4e+19}, "with_1e20_defects_per_cm3": {"fall_at_300_K_percent": 64, "added_thermal_resistivity_at_300_K_m_K_per_kW": 3.9, "conductivity_at_300_K_with_part_of_the_scattering_W_per_m_K": {"the change of mass alone": 169, "the change of the bonds alone": 329}, "other_conductivities_W_per_m_K": {"across c, at 300 K": {"pure": 482, "with_defects": 168}, "along c, at 300 K": {"pure": 396, "with_defects": 152}, "at 200 K": {"pure": 973, "with_defects": 240}, "at 400 K": {"pure": 287, "with_defects": 126}, "at 600 K": {"pure": 165, "with_defects": 89.4}, "with boundaries that limit free paths to 20 nm, at 300 K": {"pure": 33.0, "with_defects": 26.4}, "with boundaries that limit free paths to 100 nm, at 300 K": {"pure": 98.2, "with_defects": 56.8}, "with boundaries that limit free paths to 1000 nm, at 300 K": {"pure": 251, "with_defects": 91.2}}, "below_which_half_of_the_heat_is_carried_by_relaxation_times_at_300_K": {"frequency_THz": {"pure": 5.1}, "free_path_nm": {"pure": 820}}, "mean_scattering_rates_of_phonons_at_300_K_per_ns": {"2 THz": {"by_the_defects": 1.2, "by_their_mass_alone": 0.87, "by_their_bonds_alone": 0.034, "in_the_pure_crystal": 1.8}, "3 THz": {"by_the_defects": 13, "by_their_mass_alone": 6.6, "by_their_bonds_alone": 0.19, "in_the_pure_crystal": 6.0}, "4 THz": {"by_the_defects": 270, "by_their_mass_alone": 44, "by_their_bonds_alone": 0.78, "in_the_pure_crystal": 5.9}, "6 THz": {"by_the_defects": 120, "by_their_mass_alone": 350, "by_their_bonds_alone": 11, "in_the_pure_crystal": 20}, "8 THz": {"by_the_defects": 67, "by_their_mass_alone": 81, "by_their_bonds_alone": 87, "in_the_pure_crystal": 30}, "12 THz": {"by_the_defects": 75, "by_their_mass_alone": 65, "by_their_bonds_alone": 41, "in_the_pure_crystal": 91}}}, "lowest_resonance": {"frequency_THz": 4.5}, "the_guest's_neighbours": [{"to": "3 C", "distance_Å": 2.1, "stretching_constant_eV_per_Å2": 11.7}, {"to": "1 C", "distance_Å": 2.12, "stretching_constant_eV_per_Å2": 10.8}], "Si's_neighbours_in_the_pure_crystal": [{"to": "4 C", "distance_Å": 1.88, "stretching_constant_eV_per_Å2": 10.5}], "principal_stiffnesses_against_moving_that_atom_alone_eV_per_Å2": {"In": [20.9, 21.5, 21.5], "Si in the pure crystal": [26.4, 27.1, 27.1]}}, "PBEsol": {"mean_conductivity_at_300_K_without_free_carriers_W_per_m_K": {"pure": 415, "1e17 per cm³": 408, "1e18 per cm³": 374, "1e19 per cm³": 285, "1e20 per cm³": 150, "1e21 per cm³": 48.4}, "defects_per_cm3_that_lower_it_by": {"a tenth": 1e+18, "half": 3.9e+19}, "with_1e20_defects_per_cm3": {"fall_at_300_K_percent": 64, "added_thermal_resistivity_at_300_K_m_K_per_kW": 4.3, "conductivity_at_300_K_with_part_of_the_scattering_W_per_m_K": {"the change of mass alone": 155, "the change of the bonds alone": 306}, "other_conductivities_W_per_m_K": {"across c, at 300 K": {"pure": 440, "with_defects": 155}, "along c, at 300 K": {"pure": 363, "with_defects": 140}, "at 200 K": {"pure": 888, "with_defects": 221}, "at 400 K": {"pure": 262, "with_defects": 115}, "at 600 K": {"pure": 151, "with_defects": 81.0}, "with boundaries that limit free paths to 20 nm, at 300 K": {"pure": 31.6, "with_defects": 25.3}, "with boundaries that limit free paths to 100 nm, at 300 K": {"pure": 92.0, "with_defects": 53.7}, "with boundaries that limit free paths to 1000 nm, at 300 K": {"pure": 230, "with_defects": 85.4}}, "below_which_half_of_the_heat_is_carried_by_relaxation_times_at_300_K": {"frequency_THz": {"pure": 4.9}, "free_path_nm": {"pure": 850}}, "mean_scattering_rates_of_phonons_at_300_K_per_ns": {"2 THz": {"by_the_defects": 1.4, "by_their_mass_alone": 1.0, "by_their_bonds_alone": 0.038, "in_the_pure_crystal": 2.2}, "3 THz": {"by_the_defects": 18, "by_their_mass_alone": 8.3, "by_their_bonds_alone": 0.22, "in_the_pure_crystal": 6.0}, "4 THz": {"by_the_defects": 430, "by_their_mass_alone": 63, "by_their_bonds_alone": 0.93, "in_the_pure_crystal": 5.8}, "6 THz": {"by_the_defects": 95, "by_their_mass_alone": 260, "by_their_bonds_alone": 15, "in_the_pure_crystal": 23}, "8 THz": {"by_the_defects": 69, "by_their_mass_alone": 71, "by_their_bonds_alone": 85, "in_the_pure_crystal": 35}, "12 THz": {"by_the_defects": 72, "by_their_mass_alone": 62, "by_their_bonds_alone": 36, "in_the_pure_crystal": 100}}}, "lowest_resonance": {"frequency_THz": 4.3}, "the_guest's_neighbours": [{"to": "3 C", "distance_Å": 2.1, "stretching_constant_eV_per_Å2": 11.1}, {"to": "1 C", "distance_Å": 2.12, "stretching_constant_eV_per_Å2": 10.1}], "Si's_neighbours_in_the_pure_crystal": [{"to": "4 C", "distance_Å": 1.89, "stretching_constant_eV_per_Å2": 10.1}], "principal_stiffnesses_against_moving_that_atom_alone_eV_per_Å2": {"In": [19.4, 20.0, 20.0], "Si in the pure crystal": [24.6, 25.3, 25.3]}}}, "agreement": "At 300 K, 1e20 of these defects per cm³ lower the mean conductivity by 62% in r²SCAN, 64% in HSE06 and 64% in PBEsol. So the methods agree closely on the added resistivity, whose largest value is 1.09 times the smallest. Beside that of the Si that it replaces, the guest's mean stiffness is 20% lower in r²SCAN, 21% lower in HSE06 and 21% lower in PBEsol. In every method the change of mass alone scatters more than that of the bonds. The lowest resonance is at 4.5 THz in r²SCAN, 4.5 THz in HSE06 and 4.3 THz in PBEsol.", "structure": {"host": {"cell_in_Å": {"r²SCAN": {"a": 3.076, "c": 10.071}, "HSE06": {"a": 3.069, "c": 10.048}, "PBEsol": {"a": 3.079, "c": 10.08}}, "sites_in_r²SCAN": [["Si", "2a", 0.0, 0.0, 0.0], ["Si", "2b", 0.3333, 0.6667, 0.25], ["C", "2a", 0.0, 0.0, 0.1874], ["C", "2b", 0.3333, 0.6667, 0.4381]], "starting_structure": "a calculated one from the Alexandria database"}, "the_guest's_place_in_r²SCAN_as_fractions_of_the_cell": [0.333, 0.666, 0.251], "nearby_atoms_in_r²SCAN_in_Å_from_the_guest_with_x_along_a_and_y_in_the_plane_of_a_and_b": [["In", 0.0, 0.0, 0.0], ["C", 0.0, -1.99, -0.72], ["C", -1.72, 1.0, -0.72], ["C", 1.72, 1.0, -0.72], ["C", 0.0, 0.0, 2.13], ["Si", -1.57, 2.68, -0.02], ["Si", 1.54, -2.7, -0.02], ["Si", 3.1, 0.02, -0.02], ["Si", -3.1, 0.02, -0.02], ["Si", -1.53, -2.7, -0.02], ["Si", 0.0, -1.78, 2.55], ["Si", -1.54, 0.89, 2.55], ["Si", 1.54, 0.89, 2.55], ["Si", 1.57, 2.68, -0.02], ["Si", 0.0, -1.81, -2.54], ["Si", -1.57, 0.91, -2.54], ["Si", 1.57, 0.91, -2.54]]}, "notes": {"on all the methods": ["These values are for this defect alone, spread at random, with no clusters or precipitates. The higher concentrations may be far more than the crystal can dissolve.", "A charged defect comes with free carriers or with other defects that balance its charge, and their own scattering is left out, as is any heat that carriers conduct. For a shallow dopant, the free carriers can scatter more than the dopant does.", "The charge's pull on the ions is included only within the supercell. In 16 tests in r²SCAN, carrying it on to 11 Å by Coulomb's law typically raised the added resistivity by about 10% (from −4 to +21%), so it's probably a little low here, unless other charges screen that pull. The rates at the lowest frequencies typically rose by half, and at most nearly threefold, while some others fell. In 56 more tests it moved the lowest resonance by over 10% in about a tenth, and at most by a factor of two.", "Spin–orbit coupling is left out.", "In r²SCAN, the added resistivity at 1e20 per cm³ changes by 3.7% without the finest mesh of wavevectors, by relaxation times, and by 1.3% if the second neighbours' own force constants come from the strain alone.", "In the small supercell, one k-point leaves a force of up to 0.21 eV/Å in r²SCAN on the structure that was relaxed with several. So the defect feels its periodic images strongly there, and the other methods' differences from r²SCAN are less sure.", "The pure crystal's own force constants and scattering rates were calculated once beforehand, in 392 core-hours, which the runs below leave out.", "VASP prints its BRMIX warning once in a charged cell's first, rough run, since that starts from neutral atoms' density. That one is harmless."]}, "run_times": ["r²SCAN relaxation in VASP, 2 runs (72 to 256 atoms): 295 to 2,369 s each on 32 vCPUs (AMD EPYC, Intel Xeon).", "r²SCAN relaxation in VASP (72 atoms): 50 s on 16 vCPUs (Intel Xeon).", "r²SCAN force constants in VASP (72 atoms): 1,421 s on 16 vCPUs (AMD EPYC).", "the change in the force constants, and the supercell's stability, 4 runs: 1 to 2 s each on 4 vCPUs (AMD EPYC, Intel Xeon).", "r²SCAN force constants in VASP, 3 runs (256 atoms): 1,511 to 2,165 s each on 32 vCPUs (AMD EPYC, Intel Xeon).", "the T-matrix, and the Boltzmann equation in phono3py, 3 runs: 238 to 1,333 s each on 16 vCPUs (AMD EPYC, Intel Xeon).", "the scattering's phase shifts, for any resonances, 3 runs: 84 to 99 s each on 16 vCPUs (AMD EPYC).", "HSE06 relaxation in VASP (72 atoms): 262 s on 16 vCPUs (AMD EPYC).", "HSE06 force constants in VASP (72 atoms): 1,652 s on 16 vCPUs (AMD EPYC).", "PBEsol relaxation in VASP (72 atoms): 76 s on 16 vCPUs (Intel Xeon).", "PBEsol force constants in VASP (72 atoms): 342 s on 16 vCPUs (AMD EPYC)."]}